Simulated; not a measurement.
{"formula": "InBO3", "space_group": "R-3c", "property": "Seebeck coefficient against doping and temperature", "of": {"carriers": "electrons"}, "method": {"name": "Boltzmann equation at a constant relaxation time, on HSE06's bands with spin–orbit coupling, as our own script fitted them to its levels and r²SCAN's", "program": "The DFT code and BoltzTraP2 26.3.1"}, "notes": ["BoltzTraP2 interpolated the bands from 228 k-points that symmetry leaves distinct, and misses further points near the edges by about 1 meV.", "Each mass is that of one parabolic band with as many electrons and the same conductivity or Seebeck coefficient.", "The values without an axis are for grains of all orientations side by side.", "While one sign of carrier conducts, the coefficient depends on how the relaxation time changes with energy, and not on its length. The second set of values has scattering in proportion to the density of states, which in doped crystals missed measurements by more, nearly always falling short, and sometimes had the wrong sign.", "The highest power factor is sought among the dopings of 10¹⁷ to 10²¹ per cm³ that give the coefficient the carriers' own sign, and leave the Fermi level within 0.5 eV of the gap.", "Doping only moves the Fermi level in the static crystal's bands, which is crude at 10²¹ per cm³. Phonon drag and polarons are left out, and whether the crystal can be so doped or so heated isn't calculated.", "The remaining notes are on the crystal's structure and ground state.", "The gap in r²SCAN is typically 20 to 30% too narrow, by our tests."], "caution": "Some of these results are doubtful; see the notes after them.", "values": {"net_doping_per_cm3": [1e+18, 1e+19, 1e+20, 1e+21], "seebeck_coefficient_microvolt_per_K": {"300 K": [-394, -205, -64, null], "600 K": [-484, -289, -117, null], "900 K": [-538, -341, -158, null]}, "seebeck_coefficient_with_scattering_by_density_of_states_microvolt_per_K": {"300 K": [-345, -163, -41, null], "600 K": [-436, -243, -82, null], "900 K": [-488, -293, -117, null]}, "seebeck_coefficient_by_axis_microvolt_per_K": {"a": {"300 K": [-394, -204, -63, null], "600 K": [-484, -289, -117, null], "900 K": [-537, -340, -158, null]}, "c": {"300 K": [-395, -205, -64, null], "600 K": [-485, -290, -118, null], "900 K": [-539, -342, -160, null]}}, "conductivity_over_relaxation_time_1e18_per_ohm_m_s": {"300 K": [0.061, 0.61, 5.9, null], "600 K": [0.06, 0.6, 5.8, null], "900 K": [0.059, 0.58, 5.7, null]}, "conductivity_over_relaxation_time_by_axis_1e18_per_ohm_m_s": {"a": {"300 K": [0.07, 0.7, 6.7, null], "600 K": [0.068, 0.68, 6.6, null], "900 K": [0.067, 0.66, 6.5, null]}, "c": {"300 K": [0.044, 0.44, 4.3, null], "600 K": [0.043, 0.43, 4.2, null], "900 K": [0.043, 0.42, 4.2, null]}}, "fermi_level_above_the_conduction_band_bottom_eV": {"300 K": [-0.05, 0.02, 0.16, null], "600 K": [-0.16, -0.04, 0.15, null], "900 K": [-0.29, -0.11, 0.13, null]}, "conductivity_mass_in_electron_masses": {"300 K": [0.46, 0.46, 0.48, null], "600 K": [0.47, 0.47, 0.49, null], "900 K": [0.48, 0.48, 0.49, null]}, "seebeck_mass_in_electron_masses": {"300 K": [0.46, 0.46, 0.47, null], "600 K": [0.47, 0.47, 0.47, null], "900 K": [0.47, 0.47, 0.47, null]}, "highest_power_factor_over_relaxation_time_1e10_W_per_m_K2_s": {"300 K": 2.9, "600 K": 8.0, "900 K": 14}, "doping_at_that_power_factor_per_cm3": {"300 K": 3e+19, "600 K": 8e+19, "900 K": 1e+20}, "seebeck_coefficient_at_that_power_factor_microvolt_per_K": {"300 K": -130, "600 K": -131, "900 K": -135}, "gap_of_these_bands_eV": 4.7}, "structure": {"cell": {"a": 4.841, "c": 15.511}, "sites": [["In", "6b", 0, 0, 0], ["B", "6a", 0, 0, 0.25], ["O", "18e", 0.2844, 0, 0.25]], "relaxed_in": "r²SCAN", "starting_structure": "a measured one from the Crystallography Open Database"}, "ground_state": {"method": "r²SCAN", "program": "dft", "energy_above_hull_meV_per_atom": 0, "magnetic_order": "none"}, "notes_on_the_results": {"notes": ["The bands are r²SCAN's, corrected by a fit to HSE06's own levels at 51 k-points. Near the edges the fit misses a point that is left out of it by about 3 meV, on average.", "The bands have a gap of 4.70 eV, against a gap of 3.58 eV in r²SCAN with spin–orbit coupling.", "Within 0.3 eV of their bottom, the conduction bands have minima at Γ (one valley).", "A null Seebeck coefficient at one doping is where the Fermi level would lie over 0.5 eV beyond the gap, which wasn't calculated."], "on_the_method": {"known_error": "In our only tests with gaps over 1 eV in r²SCAN, on three oxides and TiCoSb, whose gaps reach 2.2 eV, it fell short of all 14 measured coefficients, typically by a third."}}, "run_times": {"this_property": ["r²SCAN+SOC single point with band energies, 3 runs (10 atoms, 108 k-points): from 8 s (bands at 49 k-points) to 16 s (bands at 186 k-points) on 16 vCPUs (AMD EPYC), summing to 33 s.", "r²SCAN+SOC single point with band energies (10 atoms, 108 k-points, bands at 13 k-points): 10 s on 4 vCPUs (AMD EPYC).", "Gaussian-process model of a hybrid's correction to the bands, 3 runs: 1 s each on 4 vCPUs, summing to 3 s.", "HSE06+SOC single point with band energies, 2 runs (10 atoms, 4×4×4 k-mesh, light settings): 63 s (bands at 17 k-points) and 90 s (bands at 21 k-points) on 16 vCPUs (AMD EPYC).", "BoltzTraP2, band interpolation and Boltzmann transport (10 atoms, 6 bands, 228 irreducible k-points): 6 s on 4 vCPUs (Intel Xeon).", "BoltzTraP2, band interpolation and search for valleys (10 atoms, 6 bands, 228 irreducible k-points): 3 s on 4 vCPUs (Intel Xeon).", "Together these used 51 vCPU-minutes."]}}